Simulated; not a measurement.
{"material": "amorphous Fe₇₀B₂₄W₆", "nominal_atomic_percent": {"B": 24.0, "Fe": 70.0, "W": 6.0}, "how_its_cells_were_made": "The learned potential PET-OMat-S 1.0 cooled 4 melts of about 100 atoms (starting temperature 2200 to 2600 K) at 61 to 71 K/ps, with its pressure corrected to DFT's, to 45% of their starting temperature, and then to 300 K in a few ps. VASP, in r²SCAN at one k-point, with collinear spin from a ferromagnetic start, then relaxed each glass's atoms and volume at 0 K. So fast a quench leaves more disorder than a real glass has, and the composition may really crystallise or unmix.", "cell": "Number 1 of 4. One cell's values scatter about the glass's.", "atoms_in_the_cell": {"B": 24, "Fe": 70, "W": 6}, "structure": {"method": "A learned potential's quench, relaxed in r²SCAN by VASP.", "cubic_cell_side_angstrom": 10.16, "positions_angstrom": {"B": [[9.4, 7.03, 3.42], [1.13, 5.94, 0.18], [9.38, 4.55, 7.1], [3.44, 9.62, 7.28], [1.32, 2.29, 8.42], [3.43, 8.33, 2.82], [3.68, 4.9, 7.06], [4.44, 6.5, 10.04], [3.18, 2.05, 4.19], [7.61, 4.59, 1.59], [5.62, 2.67, 8.86], [9.13, 9.39, 6.6], [2.79, 5.32, 2.96], [2.49, 8.15, 7.75], [0.52, 1.26, 3.17], [7.29, 5.48, 0.1], [0.52, 1.61, 9.8], [5.9, 0.38, 5.46], [1.92, 8.65, 1.96], [8.04, 2.3, 5.41], [6.29, 7.15, 2.87], [5.62, 7.52, 5.61], [5.8, 9.33, 9.68], [6.56, 6.36, 6.76]], "Fe": [[7.6, 2.8, 7.57], [1.54, 7.84, 9.78], [9.74, 8.03, 5.18], [10.15, 2.77, 1.49], [0.23, 8.38, 7.84], [4.43, 6.84, 7.3], [1.54, 6.84, 6.54], [6.11, 2.77, 5.05], [5.34, 4.73, 9.38], [9.79, 2.69, 6.25], [7.87, 6.67, 1.77], [8.79, 0.68, 2.25], [1.38, 1.62, 5.03], [3.62, 3.24, 8.47], [4.9, 2.52, 0.82], [7.19, 0.82, 3.96], [3.73, 3.21, 5.73], [0.28, 5.77, 8.38], [7.83, 5.11, 8.33], [7.48, 6.72, 4.58], [4.41, 0.71, 9.01], [1.12, 4.96, 1.95], [2.5, 2.29, 2.34], [6.26, 0.46, 1.4], [5.68, 4.15, 7.18], [3.97, 8.35, 9.24], [7.36, 8.82, 5.63], [9.76, 0.83, 7.81], [9.6, 3.25, 8.81], [0.14, 9.18, 3.14], [2.94, 6.87, 1.32], [1.45, 9.49, 6.0], [1.37, 3.81, 4.03], [9.83, 9.52, 10.0], [3.87, 0.49, 5.44], [8.67, 6.85, 6.95], [6.62, 4.79, 3.46], [2.6, 1.51, 7.08], [0.15, 7.34, 1.52], [5.5, 9.18, 7.16], [5.31, 8.01, 1.25], [9.11, 4.95, 3.02], [3.5, 8.06, 5.35], [5.2, 5.44, 5.37], [4.82, 1.4, 3.21], [9.19, 2.72, 3.82], [5.25, 1.66, 7.04], [4.4, 6.53, 3.41], [9.34, 4.95, 0.41], [10.07, 5.46, 5.23], [2.83, 5.39, 5.12], [2.46, 10.08, 3.61], [7.69, 8.91, 0.64], [7.76, 4.55, 5.73], [9.38, 0.43, 4.86], [2.6, 1.98, 0.1], [7.25, 3.32, 10.1], [7.93, 9.13, 8.33], [4.27, 3.82, 3.26], [8.65, 1.38, 0.03], [2.79, 5.86, 8.86], [8.99, 7.15, 9.63], [3.42, 4.56, 0.88], [5.61, 5.58, 1.43], [6.73, 0.93, 9.04], [7.58, 0.74, 6.6], [1.43, 3.95, 9.81], [7.09, 2.69, 2.33], [1.1, 0.4, 1.35], [7.91, 8.71, 3.12]], "W": [[1.55, 4.11, 7.0], [3.66, 9.97, 1.18], [6.4, 7.17, 9.02], [5.35, 9.04, 3.79], [1.9, 10.13, 8.85], [1.63, 7.16, 3.74]]}}, "density": {"method": "The volume that VASP's r²SCAN gave after the learned potential's quench.", "known_error": "Against 31 measured amorphous metals it was 3% high on average, and its root-mean-square error in a change was 9%.", "g_per_cm3": 8.35}}